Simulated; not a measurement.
{"formula": "Na2InBS4", "space_group": "I-4", "property": "band gap", "method": {"name": "HSE06, without phonons or spin–orbit coupling, but for the values that name the coupling", "program": "dft", "known_error": "In our tests on 150 semiconductors to which it gave 1 to 4 eV, HSE06 missed the measured gap by 0.3 eV on average, and was up to about 1 eV too narrow in ionic ones."}, "values": {"band_gap_eV": 3.6, "gap_type": "direct", "valence_top_at": "Γ", "conduction_bottom_at": "Γ", "least_direct_gap_eV": 3.6, "band_gap_with_spin_orbit_eV": 3.6}, "structure": {"cell": {"a": 6.237, "c": 8.84}, "sites": [["Na", "2a", 0, 0, 0], ["Na", "2c", 0, 0.5, 0.25], ["In", "2b", 0, 0, 0.5], ["B", "2d", 0, 0.5, 0.75], ["S", "8g", 0.1755, 0.2976, 0.6376]], "relaxed_in": "r²SCAN", "starting_structure": "a calculated one from the Alexandria database"}, "ground_state": {"method": "r²SCAN", "program": "dft", "energy_above_hull_meV_per_atom": 73, "band_gap_eV": 3.08, "magnetic_order": "none"}, "notes_on_the_results": {"notes": ["Spin–orbit coupling doesn't change the gap in r²SCAN on this structure, and so is taken not to change HSE06's."]}, "run_times": {"this_property": ["HSE06 single point with band energies (8 atoms, 3×3×3 k-mesh, bands at 5 k-points): 8 s on 16 vCPUs (Intel Xeon).", "r²SCAN+SOC single point with band energies (8 atoms, 4×4×4 k-mesh, with a search for the band edges over many further k-points): 20 s on 16 vCPUs (Intel Xeon).", "Together these used 7.5 vCPU-minutes.", "Of these, the runs added for a study of the band edges with spin–orbit coupling (methods run: r²SCAN+SOC) used 5.3 vCPU-minutes.", "A calculation may also rest on runs that weren't added for it."]}}